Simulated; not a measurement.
{"material": "P4/mmm MnIr(110) on Fm-3m Th(110)", "family": "joints between two conductors", "design": {"substrate": "Th", "film": "MnIr", "fit": 1}, "method": "One abrupt interface between two stoichiometric slabs in vacuum, at 0 K, with the film strained to the substrate. Indices are on the axes of each space group's standard setting. Each crystal was relaxed beforehand in r²SCAN+rVV10 in VASP. The learned potential PET-MAD ranked its faces and endings, and with D3 chose the arrangement, and but for magnetic metals and some other magnets set the film's thinning and inner displacements and each slab's far face, which DFT holds as they are. r²SCAN+rVV10 in our DFT code (PAW, 480 eV, dipole correction) relaxed up to 6 Å on each side of the interface, and the same atoms of each slab alone, for up to three pairs of endings. The values are those of the pair with the highest work of separation less the cost of its two cuts, which is the potential's less what the bare slabs gain in DFT.", "check_against_measurements": {"summary": "The works were compared with published values for 30 pairs. The 6 pairs of solid elements, whose values rest on estimated surface energies, were 0.27 J/m² off (root mean square), but the 24 of a metal on a carbide, nitride or boride, mostly measured as liquid drops and then raised by 28% (the median by which the solid metals' calculated surface energies exceed their liquids' measured surface tensions), were 1.3 J/m² too high on average, and their differences hardly beat predicting none (1.15 against 1.26 J/m²). The work functions of 41 faces, nearly all of elements, were 0.31 eV off, and 0.11 eV too low on average. Works between other compounds, and the distance, are unchecked. About a fifth of the library was added after this comparison: most of its magnets, ordered alloys and semimetals, every crystal of over 24 atoms, and those with Pr, Nd or a noble gas.", "properties": {"work of separation": {"bar": "missed, with an error in a change of 1.18 J/m², against a bar of 0.45 and 1.44 for predicting no change", "least_change_taken_as_resolved": "1.45 J/m²"}, "contact potential": {"bar": "missed, with an error in a change of 0.41 eV, against a bar of 0.30 and 0.82 for predicting no change", "least_change_taken_as_resolved": "0.45 eV"}}}, "warnings": ["r²SCAN often makes a magnetic metal's moments too large, as it may MnIr's.", "Nothing tests how far the two crystals would react in time, or whether this interface could be grown. Other faces, endings or oxygen contents can give very different values."], "caution": "Some of these results are doubtful; see the notes after them.", "substrate": {"formula": "Th", "space_group": "Fm-3m", "lattice_lengths_A": [5.022, 5.022, 5.022], "face": "(110)", "cells_in_the_ending": 1, "outer_planes_before_relaxing": "Th, Th at 1.8 Å", "bare_work_function_eV": 3.15}, "film": {"formula": "MnIr", "space_group": "P4/mmm", "lattice_lengths_A": [2.728, 2.728, 3.598], "face": "(110)", "cells_in_the_ending": 1, "outer_planes_before_relaxing": "MnIr, MnIr at 1.9 Å", "on_the_relaxed_bare_face": "each element's outermost atom lies at a depth of 0.0 Å for Mn and 0.1 Å for Ir", "note": "The lattice lengths are the unstrained crystal's, and the bare levels the strained film's.", "bare_work_function_eV": 4.91}, "fit": "4 cells of MnIr(110) on 3 of Th(110), with [001] along [1-10], in 53.5 Å² and 69 atoms; the film is strained by −1.3% and −2.4% in the plane and +2.0% along its normal", "values": {"work_of_separation_J_per_m2": 3.54, "shortest_distance_across_A": 2.65, "contact_potential_eV": 1.76}, "standard_errors": {}, "definitions": {"work_of_separation_J_per_m2": "The energy to part the interface into two relaxed slabs, with the film still strained.", "shortest_distance_across_A": "The shortest distance between an atom of the substrate and one of the film.", "contact_potential_eV": "The film's work function less the substrate's, on the bare faces that join."}, "search": ["the learned potential PET-MAD, with D3's dispersion, relaxed 32 placings, and has a work of separation of 3.72 J/m² for this one", "MnIr ends, before relaxing and in one cell of its face, in MnIr, MnIr at 1.9 Å", "MnIr's (110) is (100) on the fcc-like axes that are often used for it", "the potential has no spin, and was given V in place of Mn", "in the search, magnetic MnIr kept its bulk's structure throughout"], "other_endings": [], "bonding": "shortest distance across 2.65 Å (Mn–Th, the film's atom first); contacts within 1.17 times their covalent radii and 0.7 Å of both atoms' shortest: Mn–Th 16.8 per nm² at 2.65–3.41 Å, Ir–Th 15.0 per nm² at 2.84–3.22 Å", "magnetism": ["bulk MnIr is antiferromagnetic, with 3.4 µB on Mn, which came lowest from 6 collinear starts in VASP's r²SCAN before it was relaxed, by 252 meV for each magnetic atom; longer and non-collinear orders weren't tried, and the real crystal's may differ", "in our DFT code's spheres, which differ from VASP's, its magnetic atoms nearest the interface have 3.0 to 3.7 µB on Mn, against 3.8 µB on Mn at the bare face; inside the slab they have 3.3 µB on Mn", "MnIr's cells are counted as magnetic ones, and its slab's moments needn't cancel", "with spins started as in the bulk, the joined cell has 0.6 µB, and its parts 0.5"], "moments_of_the_structures_atoms_bohr_magnetons": [0.08, 0.04, -0.0, 0.02, -0.04, -0.03, -0.03, 0.09, 0.01, 0.01, 0.0, 0.03, 0.02, -0.06, 0.09, 0.04, 0.01, 0.02, 0.03, -0.03, -0.06, 0.03, -3.78, 3.46, 0.13, -0.02, -3.32, 3.37, 0.01, -0.08, -3.49, 3.65, 0.04, 0.04, -3.78, 3.47, 0.13, -0.02, -3.32, 3.39, 0.01, -0.04, -3.49, 3.28, 0.04, 0.03, -3.78, 3.46, 0.13, -0.02, -3.28, 3.37, 0.03, -0.08, -3.35, 3.66, 0.11, 0.04, -3.78, 3.48, 0.13, 0.0, -3.28, 3.35, 0.03, -0.04, -3.36, 2.98, 0.11], "structure": {"cell_A": [[3.551, 0.0, 0.0], [0.0, 15.066, 0.0], [0.0, 0.0, 35.84]], "symbols": "Th Th Th Th Th Th Th Th Th Th Th Th Th Th Th Th Th Th Th Th Th Ir Mn Mn Ir Ir Mn Mn Ir Ir Mn Mn Ir Ir Mn Mn Ir Ir Mn Mn Ir Ir Mn Mn Ir Ir Mn Mn Ir Ir Mn Mn Ir Ir Mn Mn Ir Ir Mn Mn Ir Ir Mn Mn Ir Ir Mn Mn Ir", "substrate_atoms": 21, "positions_from_the_learned_potential_A": [[0.02, 0.02, 6.74], [1.79, 2.52, 8.34], [0.01, 0.0, 10.07], [1.78, 2.51, 11.76], [3.5, 0.01, 13.64], [3.0, 2.91, 16.6], [1.62, 0.01, 16.6], [0.02, 5.04, 6.74], [1.79, 7.54, 8.34], [0.01, 5.02, 10.07], [1.78, 7.53, 11.76], [0.23, 4.52, 13.69], [3.13, 7.52, 14.57], [1.27, 5.82, 16.84], [0.02, 10.06, 6.74], [1.79, 12.56, 8.34], [0.01, 10.05, 10.07], [1.78, 12.55, 11.76], [0.19, 10.52, 13.68], [3.01, 12.18, 16.6], [1.27, 9.27, 16.83], [2.73, 11.31, 29.1], [0.95, 9.43, 29.1], [0.95, 11.31, 27.13], [2.73, 9.43, 27.13], [2.73, 11.31, 25.16], [0.95, 9.43, 25.16], [0.95, 11.31, 23.19], [2.73, 9.43, 23.19], [2.73, 11.31, 21.23], [0.95, 9.43, 21.23], [0.95, 11.31, 19.26], [2.73, 9.43, 19.26], [2.73, 7.55, 29.1], [0.95, 5.66, 29.1], [0.95, 7.55, 27.13], [2.73, 5.66, 27.13], [2.73, 7.55, 25.16], [0.95, 5.66, 25.16], [0.95, 7.55, 23.19], [2.73, 5.66, 23.19], [2.73, 7.55, 21.23], [0.95, 5.66, 21.23], [0.95, 7.55, 19.26], [2.73, 5.66, 19.26], [2.73, 3.78, 29.1], [0.95, 1.9, 29.1], [0.95, 3.78, 27.13], [2.73, 1.9, 27.13], [2.73, 3.78, 25.16], [0.95, 1.9, 25.16], [0.95, 3.78, 23.19], [2.73, 1.9, 23.19], [2.73, 3.78, 21.23], [0.95, 1.9, 21.23], [0.95, 3.78, 19.26], [2.73, 1.9, 19.26], [2.73, 0.01, 29.1], [0.95, 13.19, 29.1], [0.95, 0.01, 27.13], [2.73, 13.19, 27.13], [2.73, 0.01, 25.16], [0.95, 13.19, 25.16], [0.95, 0.01, 23.19], [2.73, 13.19, 23.19], [2.73, 0.01, 21.23], [0.95, 13.19, 21.23], [0.95, 0.01, 19.26], [2.73, 13.19, 19.26]], "relaxed_positions_A": [[0.02, 0.02, 6.74], [1.79, 2.52, 8.34], [0.01, 0.0, 10.07], [1.78, 2.51, 11.76], [3.34, -0.0, 13.74], [2.09, 2.87, 16.46], [0.5, 0.0, 16.98], [0.02, 5.04, 6.74], [1.79, 7.54, 8.34], [0.01, 5.02, 10.07], [1.78, 7.53, 11.76], [0.11, 4.77, 13.62], [2.13, 7.53, 14.82], [0.36, 5.82, 17.07], [0.02, 10.06, 6.74], [1.79, 12.56, 8.34], [0.01, 10.05, 10.07], [1.78, 12.55, 11.76], [0.1, 10.29, 13.62], [2.09, 12.2, 16.46], [0.36, 9.25, 17.07], [2.12, 11.3, 29.14], [0.35, 9.42, 29.14], [0.35, 11.3, 27.18], [2.12, 9.42, 27.18], [2.12, 11.3, 25.21], [0.35, 9.42, 25.21], [0.35, 11.3, 23.23], [2.12, 9.42, 23.24], [2.13, 11.34, 21.21], [0.35, 9.45, 21.3], [0.36, 11.44, 19.24], [2.13, 9.45, 19.28], [2.12, 7.53, 29.14], [0.35, 5.65, 29.14], [0.35, 7.53, 27.18], [2.12, 5.65, 27.18], [2.12, 7.53, 25.21], [0.35, 5.65, 25.21], [0.35, 7.53, 23.25], [2.12, 5.64, 23.24], [2.13, 7.53, 21.26], [0.35, 5.62, 21.3], [0.35, 7.53, 19.46], [2.12, 5.61, 19.28], [2.12, 3.77, 29.14], [0.35, 1.88, 29.14], [0.35, 3.77, 27.18], [2.12, 1.88, 27.18], [2.12, 3.77, 25.21], [0.35, 1.88, 25.21], [0.35, 3.76, 23.23], [2.12, 1.89, 23.26], [2.13, 3.72, 21.21], [0.34, 1.89, 21.28], [0.36, 3.63, 19.24], [2.12, 1.73, 19.15], [2.12, -0.0, 29.14], [0.35, 13.18, 29.14], [0.35, -0.0, 27.18], [2.12, 13.18, 27.18], [2.12, -0.0, 25.21], [0.35, 13.18, 25.21], [0.34, -0.0, 23.3], [2.12, 13.18, 23.26], [2.12, -0.0, 21.36], [0.34, 13.18, 21.28], [0.34, 0.01, 19.63], [2.12, 13.33, 19.15]], "largest_force_eV_per_A": 0.152}, "notes_on_the_results": {"warnings": ["The joined cell has rearranged, moving an atom of Th in Th by 1.2 Å, and another search could end elsewhere.", "Relaxation hadn't settled in the joined cell (0.15 eV/Å)."]}, "run_times": ["structure search with the learned potential PET-MAD and D3 (69 atoms): 108 s on 16 vCPUs (AMD EPYC).", "r²SCAN+rVV10 relaxation of a slab in our DFT code, 5 runs (21 to 69 atoms): 109 to 4,352 s each on 16 vCPUs (Intel Xeon).", "r²SCAN+rVV10 single point of a slab in our DFT code, 3 runs (21 to 69 atoms): 51 to 802 s each on 16 vCPUs (AMD EPYC, Intel Xeon)."]}